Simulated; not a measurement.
{"formula": "UTiBr6", "space_group": "C2/m", "property": "magnetic ground state among collinear orders", "method": {"name": "r²SCAN+U+rVV10 (U = 1.4 eV on Ti)", "program": "dft", "known_error": "On oxides and halides with a U in our tests, it told rightly whether a magnet has a net moment or is an antiferromagnet in 158 of 184, missed measured ordered moments by 0.3 μB on average, and gave an order to 10 of 11 that really have none."}, "notes": ["The moments are spins alone, and a site's is that within a sphere whose radius is about 0.4 of its atom's shortest bond.", "A label such as Br2 counts that element's sites, in the structure's order.", "The values with spin–orbit coupling rest on a further run, with no atom moved and the spins started along c. All the others leave it out. A small change in an actinide's spin doesn't show that the coupling matters little.", "A partly filled 5f shell has several states in r²SCAN, and a calculation can end in one that is up to 0.1 eV per atom above the lowest, with another gap and another ranking of the magnetic orders.", "The moments on uranium are the spins alone, without the orbital moment, which opposes the spin and is usually as large or larger. The real moments on uranium, and their order, may be quite different, or they may vanish.", "r²SCAN puts the filled 5f levels of uranium too high and the empty ones too low, so the real gap may be much wider than r²SCAN's, as it was by 1.5 to 2 eV in our tests of three dioxides."], "caution": "Some of these results are doubtful; see the notes after them.", "values": {"magnetic_order": "antiferromagnetic", "kind_of_order_is_decided_in_this_method": true, "net_moment_μB_per_formula_unit": 0.0, "site_moments_μB": {"U": [2.18, -2.18], "Ti": [1.41, -1.41], "Br2": [0.03, -0.03]}, "with_spin_orbit": {"sizes_of_spin_moments_μB": {"U": 2.02, "Ti": 1.43}}, "without_it_on_the_same_k_points": {"sizes_of_spin_moments_μB": {"U": 2.18, "Ti": 1.41}}, "list_of_orders": [{"order": "the ground state's order (spins opposed in none of the Ti–U pairs at 3.90 Å, all at 5.49 Å, all of the U–U pairs at 6.73 Å, half of the Ti–U pairs at 6.76 Å and half of the U–U pairs at 6.76 Å)", "energy_meV_per_magnetic_atom": -1.8}, {"order": "parallel spins", "energy_meV_per_magnetic_atom": 0}, {"order": "spins opposed in none of the Ti–U pairs at 3.90 Å, none at 5.49 Å, none of the U–U pairs at 6.73 Å, all of the Ti–U pairs at 6.76 Å and all of the U–U pairs at 6.76 Å", "energy_meV_per_magnetic_atom": 0.2}, {"order": "Ti opposed to U (spins opposed in all of the Ti–U pairs at 3.90 Å, all at 5.49 Å, none of the U–U pairs at 6.73 Å, all of the Ti–U pairs at 6.76 Å and none of the U–U pairs at 6.76 Å)", "energy_meV_per_magnetic_atom": 60}]}, "structure": {"cell": {"a": 6.732, "b": 11.715, "c": 6.725, "beta": 109.16}, "sites": [["U", "2a", 0, 0, 0], ["Ti", "2d", 0, 0.5, 0.5], ["Br", "4i", 0.2547, 0, 0.7426], ["Br", "8j", 0.2363, 0.3366, 0.7388]], "relaxed_in": "r²SCAN+U+rVV10 (U = 1.4 eV on Ti)", "starting_structure": "a calculated one from the Alexandria database"}, "ground_state": {"method": "r²SCAN+U+rVV10", "program": "dft", "energy_above_hull_meV_per_atom": 72}, "notes_on_the_results": {"notes": ["By their coarse meshes of k-points, the list's energies can be several meV off.", "Spins are parallel out to 3.90 Å, and opposed in all of the Ti–U pairs at 5.48 Å and in all of the Ti–Ti pairs at 6.73 Å. The spins form alternating (1 1 −1) layers, 5.0 Å apart. The pairs that Br bridges at over 140° are Ti–Br–U at 5.48 Å (180°), all opposed.", "This is the lowest state found from 16 collinear starts. The list's distances and energies, per U or Ti atom, are from rougher runs with fewer k-points, on the structure relaxed from parallel spins. With the two compared states relaxed and with the full k-points, this state lies 19.2 meV per U or Ti atom below parallel spins. The list leaves out further states, from +25 up. In the list, the state at +60 is a metal.", "The electrons with a U may settle in several states, and this is the lowest that a search found in this cell."]}}